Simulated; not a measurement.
{"formula": "In2CrGeSe6", "space_group": "C2/c", "property": "magnetic ground state among collinear orders", "method": {"name": "r²SCAN+rVV10", "program": "dft", "known_error": "On insulators without a U in our tests, it told rightly whether a magnet has a net moment or is an antiferromagnet in 124 of 135, missed measured ordered moments by 0.4 μB on average, and gave an order to 9 of 22 that really have none. Its competing phases and elements may have used any of our builds. Put on one zero, their energies agreed within 0.13 meV per atom in nine of ten, but about one magnetic run in fifty ended in another state."}, "notes": ["The moments are spins alone, and a site's is that within a sphere whose radius is about 0.4 of its atom's shortest bond.", "A label such as Se1 counts that element's sites, in the structure's order."], "caution": "Some of these results are doubtful; see the notes after them.", "structure": {"cell": {"a": 12.693, "b": 11.768, "c": 6.729, "beta": 100.36}, "sites": [["In", "8f", 0.1787, 0.0964, 0.2785], ["Cr", "4e", 0, 0.4156, 0.25], ["Ge", "4e", 0, 0.7393, 0.25], ["Se", "8f", 0.1054, 0.4236, 0.6099], ["Se", "8f", 0.1256, 0.2873, 0.1032], ["Se", "8f", 0.128, 0.1003, 0.6293]], "relaxed_in": "r²SCAN+rVV10", "starting_structure": "a calculated one from the Alexandria database"}, "values": {"magnetic_order": "antiferromagnetic", "kind_of_order_is_decided_in_this_method": true, "net_moment_μB_per_formula_unit": 0.0, "site_moments_μB": {"Cr": [2.8, -2.8], "Ge": [0.11, -0.11], "Se1": [0.1, -0.1], "Se2": [0.14, -0.14], "Se3": [0.03, -0.03, 0.0]}, "list_of_orders": [{"order": "the ground state's order (spins opposed in none of the Cr–Cr pairs at 3.91 Å and half at 7.69 Å)", "energy_meV_per_magnetic_atom": -4.1}, {"order": "spins opposed in none of the Cr–Cr pairs at 3.91 Å and all at 7.69 Å", "energy_meV_per_magnetic_atom": -3.2}, {"order": "parallel spins", "energy_meV_per_magnetic_atom": 0}, {"order": "spins opposed in all of the Cr–Cr pairs at 3.91 Å and half at 7.69 Å", "energy_meV_per_magnetic_atom": 53}]}, "ground_state": {"method": "r²SCAN+rVV10", "program": "dft", "energy_above_hull_meV_per_atom": 119}, "notes_on_the_results": {"notes": ["By their coarse meshes of k-points, the list's energies can be several meV off.", "Spins are parallel out to 6.73 Å, and opposed in half of the Cr–Cr pairs at 7.69 Å and in half at 8.63 Å. The spins form (110) layers 1.4 to 7.1 Å apart, two up and two down.", "This is the lowest state found from ten collinear starts. The list's distances and energies, per Cr, are from rougher runs with fewer k-points, on the structure relaxed from parallel spins. With the full k-points, and relaxed only where that promised a gain, this state lies 4.2 meV per Cr below parallel spins. Relaxing this order promised next to no gain, so its structure is the one to which the parallel start relaxed. The list leaves out further states, from +53 up.", "Calculated moments can open a gap as narrow as this crystal's in one that is really a metal, as r²SCAN's do in TaSe₂, though a real gap may also be wider."]}}